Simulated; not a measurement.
{"formula": "Tl4GaBr5", "space_group": "I4/mmm", "property": "relaxed structure and formation energy", "method": {"name": "r²SCAN+rVV10", "program": "our DFT code"}, "notes": ["A learned potential took the relaxation's first steps, and DFT finished it. No distortion of lower symmetry was looked for, except any that an order of spins or orbitals brings, so the crystal may be unstable against one.", "The values with spin–orbit coupling rest on a further run, with no atom moved. All the others leave it out. In our tests on six compounds, our DFT code and VASP differed by 0.01 eV per atom on average in the coupling's effect on the formation energy.", "The hull is built from a list of measured and predicted phases of these elements, in the same method. Most of those were relaxed by a learned potential and then loosely by DFT, which in a few left the potential's cell as it was.", "Without spin–orbit coupling, which lowers free atoms of Tl, Pb, Bi and Po, the cohesive energy is too high.", "A label such as Tl1 counts that element's sites, in the structure's order.", "The formation energy is relative to hcp Tl, α-Ga and solid Br₂.", "Our list of phases has no other structure of this formula, so none was compared.", "Without spin–orbit coupling, the gap in r²SCAN+rVV10 of a halide of Tl or Pb is typically about 10% too narrow.", "With spin–orbit coupling a gap in r²SCAN+rVV10 is usually too narrow, so it needn't be nearer the real one than the gap without."], "values": {"formation_energy_eV_per_atom": -0.822, "energy_above_hull_meV_per_atom": 80, "cohesive_energy_eV_per_atom": 2.81, "band_gap_eV": 2.11, "gap_is_direct": true, "least_direct_gap_eV": 2.11, "density_g_per_cm3": 6.15, "volume_Å3_per_atom": 34.74, "magnetic_order": "none", "formation_energy_with_spin_orbit_eV_per_atom": -0.755, "band_gap_with_spin_orbit_eV": 1.91, "least_direct_gap_with_spin_orbit_eV": 1.91, "dimensions_of_bonding": 3, "is_polar": false, "nearest_neighbours_Å": {"Ga–Br": 3.06, "Tl–Br": 3.23}, "neighbours": {"Tl1": "6 Br (1 at 3.25, 4 at 3.27 and 1 at 3.37 Å) [TlBr₆ octahedron, angles 87 to 93°]", "Tl2": "6 Br (1 at 3.23, 4 at 3.27 and 1 at 3.38 Å) [TlBr₆ octahedron, angles 87 to 93°]", "Ga": "6 Br (2 at 3.06 and 4 at 3.27 Å) [GaBr₆ octahedron]", "Br1": "2 Tl at 3.23 Å and 4 Ga at 3.27 Å", "Br2": "1 Ga at 3.06 Å and 5 Tl (4 at 3.27 and 1 at 3.37 Å)", "Br3": "6 Tl (1 at 3.25, 4 at 3.27 and 1 at 3.38 Å)"}, "lowest_mixture_of_other_formulas": [{"formula": "TlBr", "space_group": "Pm-3m", "share_of_atoms": 0.7, "formation_energy_eV_per_atom": -0.954, "structure_is_from": "the Materials Project"}, {"formula": "TlGaBr3", "space_group": "P2_1/c", "share_of_atoms": 0.25, "formation_energy_eV_per_atom": -0.938, "structure_is_from": "Alexandria"}, {"formula": "Ga", "share_of_atoms": 0.05}], "energy_above_that_mixture_meV_per_atom": 80}, "structure": {"cell": {"a": 4.618, "c": 32.59}, "sites": [["Tl", "4e", 0, 0, 0.1974], ["Tl", "4e", 0, 0, 0.4008], ["Ga", "2a", 0, 0, 0], ["Br", "2b", 0, 0, 0.5], ["Br", "4e", 0, 0, 0.0939], ["Br", "4e", 0, 0, 0.2971]], "relaxed_in": "r²SCAN+rVV10", "before_relaxation": {"source": "a calculated one from the Alexandria database", "space_group": "I4/mmm", "cell": {"a": 4.722, "c": 33.323}, "sites": [["Tl", "4e", 0, 0, 0.1984], ["Tl", "4e", 0, 0, 0.402], ["Ga", "2a", 0, 0, 0], ["Br", "2b", 0, 0, 0.5], ["Br", "4e", 0, 0, 0.094], ["Br", "4e", 0, 0, 0.2985]]}}, "notes_on_the_results": {"notes": ["Through its 6 Br, Tl1 shares edges with 12 Tl, and corners with 5 Tl (Tl–Br–Tl 174 to 180°) and 1 Ga. Through its 6 Br, Tl2 shares edges with 8 Tl and 4 Ga, and corners with 6 Tl (Tl–Br–Tl 174 to 180°). Through its 6 Br, Ga shares edges with 8 Tl and 4 Ga, and corners with 2 Tl and 4 Ga (Ga–Br–Ga 180°).", "No moments survive from a start with parallel spins.", "The band gap is direct, at the zone-boundary point k = (0.5, 0, 0.5). Here k is in the reciprocal axes of the conventional cell."], "on_the_method": {"known_error": "On compounds with a large volume per atom in our tests, it missed measured formation enthalpies by 0.06 eV per atom and volumes by 1.7% on average. Its competing phases and elements may have used any of our builds. Put on one zero, their energies agreed within 0.13 meV per atom in nine of ten, but about one magnetic run in fifty ended in another state."}}, "run_times": {"relaxation_and_ground_state": ["The learned potential PET-MAD, first guess at the structure, which DFT may not use (10 atoms): 10 s on 4 vCPUs (AMD EPYC).", "Our DFT code, r²SCAN+rVV10 single point, 2 runs (10 atoms, 25 k-points): 5 s and 10 s (spin-polarised) on 4 vCPUs.", "Our DFT code, r²SCAN+rVV10 relaxation (10 atoms, 25 k-points, 6 steps): 18 s on 4 vCPUs (Intel Xeon).", "Our DFT code, r²SCAN+rVV10 relaxation (10 atoms, 128 k-points, 2 steps): 6 s on 16 vCPUs (Intel Xeon).", "Our DFT code, r²SCAN+rVV10 single point with band energies (10 atoms, 25 k-points, bands at 50 k-points): 11 s on 16 vCPUs (Intel Xeon).", "Our DFT code, r²SCAN+rVV10 single point with band energies (10 atoms, 25 k-points, bands at 24 k-points): 8 s on 4 vCPUs (Intel Xeon).", "Our DFT code, r²SCAN+rVV10+SOC single point with band energies, 2 runs (10 atoms, 25 k-points): 5 s (with a search for the band edges over many further k-points) and 6 s (bands at 8 k-points) on 16 vCPUs.", "Together these used 11 vCPU-minutes."]}}